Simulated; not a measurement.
{"material": "amorphous SiO₂/largely crystalline HfO₂ with an oxide layer of 50% Ba and 50% Dy", "family": "dipole layers between amorphous silica and largely crystalline hafnia", "design": {"dopant": "Dy", "codopant": "Ba", "share": 50}, "added_cations_1e14_per_cm2": {"Ba": 3.63, "Dy": 3.63}, "method": "Learned potentials made this structure. NEP89 quenched the two films, and PET-MAD relaxed them, and then, with every mass set to 25 u, melted the middle of the stack at 5000 K, held it at 3200 K for 4.5 ps, cooled it to 1400 K in 9 ps and then to 100 K, and relaxed it. r²SCAN in our DFT code at 500 eV (PAW, Γ point, dipole correction) then relaxed it for up to 12 steps, towards 0.12 eV/Å. Atoms tagged 0 stayed where the potentials put them, and those tagged 2 moved as one body. The undoped stacks' and crystalline oxides' values were calculated beforehand in our DFT code, with the same PAW files. A threshold shift is the vacuum step of a blank, which is the same stack with a layer of HfO₂, less this stack's. The learned potential is poor for open 4f shells, so it melted Y in place of Dy, and only the DFT relaxation tells the two apart. There Dy is trivalent, with its 4f electrons held in the core, so their levels are left out of the gap.", "check_against_measurements": "This method missed its check: for six elements, differences between mean shifts were 0.32 V off, where 0.25 was allowed and predicting no change gives 0.44. That supports a large change's direction, and not its size. The other quantities are unchecked. No measured shift was compared for Ba. Measured with Dy alone, in other stacks: about −0.25 V from a 1 nm cap, of which an unknown share reached the interface (Van Elshocht et al., Journal of Vacuum Science and Technology B 27, 209, 2009).", "limits": "There is no silicon channel, gate metal or fixed charge, and the layer was put at the interface by hand. The potentials have no explicit long-range electrostatics. PET-MAD's energies favour large dipoles more than r²SCAN's do, so it probably exaggerates differences between layers. The slab's free faces can set its gap. The melt's height is fixed by an assumed volume for each oxide, which the added thickness mostly repeats.", "note": "This is one small glass. Its step scatters from glass to glass by 0.6 to 1.2 V, depending on the layer, so only the mean of many is a prediction. A state's shares are as our DFT code divides it among the atoms, and another division would give other shares.", "caution": "Some of these results are doubtful; see the notes after them.", "zero_of_the_shifts": "The blank only adds HfO₂ to HfO₂, which should shift nothing, yet its vacuum step lies 0.26 ± 0.05 V from that of the stack with no layer, for an unknown cause. So the zero of these shifts is unsure by about that much, and those from the blank were mostly more negative than the measured ones.", "threshold_shift_of_all_cells_V": {"mean": -0.98, "standard_error": 0.08, "cells": 128, "mean_from_the_stack_with_no_layer": -0.715}, "r2SCAN": {"vacuum_step_hafnia_less_silica_eV": 0.322, "slab_gap_eV": 3.791, "highest_filled_state_shares": {"O": 0.95, "Si": 0.0, "Hf": 0.04, "Dy": 0.0, "Ba": 0.0}, "lowest_empty_state_shares": {"O": 0.68, "Si": 0.28, "Hf": 0.0, "Dy": 0.02, "Ba": 0.01}, "threshold_shift_V": -2.176, "largest_force_left_eV_per_angstrom": 0.671, "dopants": {"Ba": {"effective_coordination_number": 6.65, "oxygen_bond_angstrom": 2.704, "share_of_its_oxygens_on_Si": 0.65, "share_of_its_oxygens_on_Hf": 0.39}, "Dy": {"effective_coordination_number": 5.39, "oxygen_bond_angstrom": 2.265, "share_of_its_oxygens_on_Si": 0.53, "share_of_its_oxygens_on_Hf": 0.53}}, "Si_O_Si_bridges": 42, "oxygens_on_one_Si": 12, "O_O_bonds": 0}, "structure_from_the_learned_potentials": {"cell_angstrom": [10.5, 10.5, 29.0], "elements": "O O O O O O O O O O Si O O Si O Si O Si Si Si O O Si O Si Si O O O O O O O O O Si Si Si Si O O O O Si Si Si Si O O O O O O Si O Si Si Si O Si Si O O O Si O O O O O O O Hf O O Hf O O O Hf Hf O Hf O Hf Hf Hf Hf O Hf O O Hf O O O Hf Hf Hf O O O O O O O O O O O O Hf Hf O Hf Hf O O O Hf O O Hf O O O O O Hf O O O O O O Hf O O Hf O O O O Hf Dy O Ba O O Dy O Ba O Ba O Dy O O O O Dy Ba", "tags": "000000101001100110010111001110000001011111110011010100101011101010111111111211222211112211212122112222211112221211221211111121212122122122112222111111111111111111", "positions_angstrom": [[5.554, 1.892, 6.083], [6.562, 4.452, 5.575], [10.26, 9.547, 7.52], [0.335, 1.472, 8.639], [4.855, 10.169, 7.448], [3.696, 0.195, 5.107], [7.357, 4.191, 12.277], [0.95, 10.071, 5.194], [0.724, 8.077, 12.008], [6.982, 8.707, 7.548], [5.445, 3.518, 6.377], [5.846, 1.704, 13.813], [4.917, 10.447, 11.989], [2.313, 3.588, 6.011], [0.058, 5.784, 7.786], [3.383, 7.142, 9.272], [1.284, 2.645, 11.539], [0.138, 5.9, 6.172], [1.889, 1.726, 8.243], [3.66, 6.896, 12.654], [4.656, 7.613, 8.353], [2.762, 5.601, 8.849], [9.366, 5.727, 14.218], [7.805, 3.641, 9.626], [2.177, 0.62, 5.567], [10.296, 10.442, 8.849], [6.014, 2.286, 11.161], [2.074, 0.035, 11.893], [8.626, 2.014, 11.497], [8.821, 9.131, 5.49], [3.919, 3.954, 5.919], [5.776, 3.847, 7.967], [0.394, 7.495, 5.822], [2.238, 0.575, 7.175], [6.264, 9.827, 5.307], [6.054, 9.452, 11.438], [7.304, 8.705, 5.935], [2.369, 1.545, 11.291], [1.187, 6.252, 8.879], [9.864, 5.692, 12.624], [8.864, 0.119, 9.603], [6.171, 5.587, 9.905], [3.558, 7.089, 10.909], [5.198, 1.474, 12.365], [7.601, 5.665, 6.017], [6.919, 4.729, 8.771], [8.719, 0.42, 11.188], [4.911, 5.836, 12.808], [7.612, 5.646, 7.64], [0.248, 6.27, 14.913], [9.173, 5.46, 5.571], [9.999, 10.444, 12.079], [2.057, 3.175, 7.558], [10.387, 9.056, 5.978], [0.742, 9.69, 9.902], [5.102, 0.3, 5.963], [1.84, 5.812, 14.77], [5.566, 8.991, 8.313], [0.595, 5.998, 10.345], [0.793, 9.612, 11.507], [7.459, 3.092, 11.134], [7.103, 7.134, 5.48], [2.369, 5.95, 13.183], [1.957, 2.213, 5.144], [10.252, 6.823, 11.484], [1.336, 4.87, 5.661], [5.852, 9.377, 9.831], [1.931, 4.219, 15.198], [3.686, 2.089, 12.164], [1.92, 7.745, 8.769], [2.77, 1.603, 9.645], [6.071, 8.104, 12.236], [4.854, 3.122, 18.403], [1.359, 9.795, 19.707], [8.38, 1.5, 20.167], [1.379, 7.293, 22.361], [8.288, 7.23, 20.147], [6.306, 4.418, 17.848], [8.378, 5.928, 23.837], [10.129, 4.628, 23.466], [4.881, 2.044, 22.364], [4.881, 5.925, 23.833], [10.091, 5.812, 19.822], [1.06, 4.577, 19.502], [2.546, 2.744, 16.511], [8.422, 8.239, 18.307], [6.627, 9.877, 23.463], [6.631, 4.632, 23.464], [3.223, 1.626, 18.115], [6.52, 0.646, 19.762], [6.627, 8.404, 22.071], [1.471, 1.774, 20.311], [1.378, 2.042, 22.365], [1.359, 7.053, 20.246], [1.377, 8.733, 23.886], [8.376, 0.675, 23.84], [4.947, 8.398, 18.68], [10.309, 0.782, 19.77], [10.126, 9.879, 23.464], [3.13, 3.154, 22.079], [10.129, 3.154, 22.078], [8.376, 8.734, 23.883], [4.882, 3.485, 23.89], [5.277, 9.362, 15.922], [9.59, 9.847, 18.488], [4.893, 1.909, 20.177], [6.824, 9.479, 18.711], [4.875, 0.675, 23.836], [10.129, 8.404, 22.074], [3.128, 8.406, 22.074], [4.496, 2.589, 16.108], [8.378, 7.292, 22.358], [2.874, 5.424, 19.642], [8.395, 8.748, 16.336], [4.878, 7.293, 22.359], [3.13, 4.628, 23.466], [3.286, 9.408, 18.009], [1.379, 5.924, 23.834], [1.036, 9.139, 16.6], [6.563, 5.645, 19.544], [10.482, 1.673, 17.971], [7.952, 6.577, 14.16], [1.517, 8.248, 18.42], [3.185, 7.0, 18.45], [8.379, 3.485, 23.89], [2.724, 6.795, 15.689], [10.126, 5.876, 21.878], [4.786, 9.88, 20.04], [8.379, 2.042, 22.365], [3.137, 4.175, 17.92], [1.378, 3.482, 23.893], [3.121, 0.627, 21.879], [6.341, 1.633, 17.979], [3.129, 5.877, 21.879], [10.124, 0.626, 21.88], [3.064, 0.462, 19.691], [4.878, 8.733, 23.887], [6.626, 0.627, 21.879], [10.198, 0.235, 16.604], [5.159, 7.15, 20.193], [1.376, 0.674, 23.838], [6.63, 5.877, 21.876], [6.631, 3.155, 22.076], [3.127, 9.88, 23.464], [6.778, 7.81, 15.549], [6.571, 7.106, 17.802], [5.935, 4.251, 14.568], [3.586, 8.255, 13.485], [4.792, 4.579, 19.897], [7.147, 6.353, 11.765], [8.874, 7.376, 10.927], [8.673, 3.399, 17.385], [8.406, 4.732, 19.553], [10.431, 2.564, 13.601], [8.526, 1.067, 15.834], [6.25, 0.85, 15.908], [8.956, 4.318, 14.878], [1.242, 1.34, 15.675], [10.186, 7.085, 18.214], [7.432, 10.23, 11.786], [3.041, 8.877, 15.48], [3.95, 4.241, 10.677]]}, "structure_after_r2SCAN": {"cell_angstrom": [10.5, 10.5, 29.0], "elements": "O O O O O O O O O O Si O O Si O Si O Si Si Si O O Si O Si Si O O O O O O O O O Si Si Si Si O O O O Si Si Si Si O O O O O O Si O Si Si Si O Si Si O O O Si O O O O O O O Hf O O Hf O O O Hf Hf O Hf O Hf Hf Hf Hf O Hf O O Hf O O O Hf Hf Hf O O O O O O O O O O O O Hf Hf O Hf Hf O O O Hf O O Hf O O O O O Hf O O O O O O Hf O O Hf O O O O Hf Dy O Ba O O Dy O Ba O Ba O Dy O O O O Dy Ba", "tags": "000000101001100110010111001110000001011111110011010100101011101010111111111211222211112211212122112222211112221211221211111121212122122122112222111111111111111111", "positions_angstrom": [[5.554, 1.892, 6.083], [6.562, 4.452, 5.575], [10.26, 9.547, 7.52], [0.335, 1.472, 8.639], [4.855, 10.169, 7.448], [3.696, 0.195, 5.107], [7.527, 4.32, 12.137], [0.95, 10.071, 5.194], [0.69, 8.183, 11.956], [6.982, 8.707, 7.548], [5.445, 3.518, 6.377], [5.911, 1.74, 13.711], [4.942, 10.55, 11.865], [2.313, 3.588, 6.011], [0.058, 5.784, 7.786], [3.36, 7.199, 9.228], [1.403, 2.782, 11.328], [0.138, 5.9, 6.172], [1.889, 1.726, 8.243], [3.719, 7.074, 12.566], [4.656, 7.613, 8.353], [2.767, 5.641, 8.857], [9.262, 6.128, 14.07], [7.866, 3.66, 9.531], [2.177, 0.62, 5.567], [10.296, 10.442, 8.849], [6.031, 2.428, 11.106], [2.08, 0.123, 11.897], [8.676, 2.102, 11.362], [8.821, 9.131, 5.49], [3.919, 3.954, 5.919], [5.776, 3.847, 7.967], [0.394, 7.495, 5.822], [2.238, 0.575, 7.175], [6.264, 9.827, 5.307], [6.099, 9.547, 11.414], [7.304, 8.705, 5.935], [2.423, 1.604, 11.229], [1.194, 6.274, 8.848], [9.775, 5.87, 12.48], [8.857, 0.126, 9.565], [6.17, 5.588, 9.891], [3.575, 7.259, 10.843], [5.238, 1.569, 12.296], [7.601, 5.665, 6.017], [6.919, 4.729, 8.771], [8.746, 0.512, 11.133], [4.948, 6.003, 12.698], [7.612, 5.646, 7.64], [0.038, 6.989, 14.566], [9.173, 5.46, 5.571], [10.004, 10.539, 12.027], [2.057, 3.175, 7.558], [10.387, 9.056, 5.978], [0.784, 9.729, 9.883], [5.102, 0.3, 5.963], [1.605, 6.449, 14.621], [5.566, 8.991, 8.313], [0.616, 6.074, 10.318], [0.797, 9.714, 11.487], [7.501, 3.173, 11.049], [7.103, 7.134, 5.48], [2.348, 6.331, 13.096], [1.957, 2.213, 5.144], [10.226, 6.974, 11.359], [1.336, 4.87, 5.661], [5.894, 9.296, 9.839], [1.515, 4.879, 15.051], [3.716, 2.145, 12.117], [1.904, 7.77, 8.68], [2.816, 1.533, 9.595], [6.264, 8.306, 12.381], [4.754, 3.698, 17.703], [1.191, 10.27, 18.843], [8.344, 2.058, 19.351], [1.324, 7.928, 21.585], [8.246, 7.974, 19.337], [6.232, 4.957, 17.146], [8.323, 6.562, 23.061], [10.074, 5.263, 22.69], [4.826, 2.679, 21.588], [4.826, 6.56, 23.057], [9.948, 6.492, 19.063], [0.832, 5.175, 18.791], [2.316, 3.253, 16.039], [8.276, 8.788, 17.394], [6.572, 10.512, 22.687], [6.576, 5.266, 22.688], [3.266, 2.048, 17.413], [6.428, 1.224, 19.011], [6.572, 9.039, 21.295], [1.397, 2.285, 19.547], [1.323, 2.677, 21.589], [1.254, 7.642, 19.456], [1.322, 9.368, 23.11], [8.321, 1.31, 23.064], [4.857, 8.968, 17.844], [10.268, 1.245, 19.004], [10.071, 10.514, 22.688], [3.074, 3.789, 21.303], [10.074, 3.789, 21.302], [8.32, 9.369, 23.107], [4.827, 4.119, 23.114], [5.068, 9.703, 15.625], [9.359, 10.525, 17.549], [4.894, 2.514, 19.445], [6.744, 10.127, 17.816], [4.82, 1.31, 23.06], [10.074, 9.039, 21.298], [3.073, 9.04, 21.298], [4.183, 3.46, 15.546], [8.323, 7.927, 21.582], [2.738, 5.925, 19.01], [7.787, 9.286, 15.426], [4.822, 7.928, 21.583], [3.075, 5.263, 22.69], [3.086, 9.887, 17.229], [1.324, 6.558, 23.058], [0.873, 9.632, 15.823], [6.42, 6.27, 18.836], [10.768, 2.234, 17.217], [7.801, 6.791, 13.88], [1.488, 8.597, 17.556], [3.211, 7.478, 17.868], [8.324, 4.12, 23.114], [2.324, 7.61, 15.484], [10.071, 6.51, 21.102], [4.709, 10.467, 19.182], [8.324, 2.677, 21.59], [2.933, 4.6, 17.508], [1.323, 4.117, 23.117], [3.066, 1.261, 21.103], [6.334, 2.21, 17.211], [3.074, 6.512, 21.103], [10.069, 1.261, 21.104], [2.92, 0.925, 18.953], [4.823, 9.368, 23.111], [6.571, 1.262, 21.103], [10.372, 0.84, 15.854], [5.174, 7.826, 19.458], [1.32, 1.309, 23.062], [6.575, 6.512, 21.1], [6.576, 3.79, 21.3], [3.072, 10.515, 22.688], [6.175, 8.066, 14.711], [6.449, 7.612, 17.111], [6.23, 4.337, 14.503], [3.915, 8.411, 13.396], [4.719, 5.188, 19.205], [7.198, 6.477, 11.651], [8.88, 7.506, 10.694], [8.624, 3.755, 17.152], [8.266, 5.401, 18.967], [10.316, 3.176, 13.239], [8.77, 1.603, 15.029], [6.779, 0.77, 15.578], [9.013, 4.754, 14.825], [1.464, 1.717, 14.875], [10.047, 7.683, 17.373], [7.413, 10.422, 11.703], [2.915, 9.769, 14.927], [3.901, 4.355, 10.787]]}, "notes_on_the_results": {"known_limit": "Where our DFT code holds a lanthanide's 4f shell in the core, it uses pslibrary's PAW files with an added f projector. That projector was set by agreement with VASP, so a repeat in VASP isn't wholly independent. "}, "run_times": ["melt and quench of 2 cells with the learned potential PET-MAD, 64 runs (162 atoms): 2,044 to 5,319 s each on 4 vCPUs (AMD EPYC, Intel Xeon).", "r²SCAN relaxation in our DFT code, 128 runs (162 atoms): 120 to 1,355 s each on 16 vCPUs (AMD EPYC, Intel Xeon).", "HSE06 single point in our DFT code, 4 runs (162 atoms): 487 to 841 s each on 16 vCPUs (AMD EPYC)."]}